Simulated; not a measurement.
{"formula": "SrBrCl", "space_group": "P2_1/m", "property": "electric field gradients and quadrupole couplings", "method": {"name": "r²SCAN+rVV10", "program": "dft", "known_error": "In our tests on 74 crystals, 83 quadrupole couplings of various elements lay typically 10% from the measured ones, and within 25% four times in five, though small ones can be far off."}, "notes": ["The gradients are for atoms at rest. Vzz is the tensor's principal value of largest size. A coupling is the size of eQVzz/h, for the isotope's tabulated quadrupole moment Q (Stone, IAEA, INDC(NDS)-0833, 2021).", "The remaining notes are on the crystal's structure and ground state.", "The gap of a halide in r²SCAN+rVV10 is typically 25 to 35% too narrow, by our tests."], "caution": "The crystal's structure or ground state is in some doubt; see the notes after the results.", "values": {"sites": {"Sr": {"Vzz_1e21_V_per_m2": 1.55, "asymmetry": 0.13, "isotope": "87Sr", "quadrupole_coupling_size_MHz": 11.5, "highest_NQR_line_MHz": 1.91}, "Br": {"Vzz_1e21_V_per_m2": 1.86, "asymmetry": 0.29, "isotope": "79Br", "quadrupole_coupling_size_MHz": 13.9, "highest_NQR_line_MHz": 7.05}, "Cl": {"Vzz_1e21_V_per_m2": -1.64, "asymmetry": 0.38, "Vzz_axis": "at 68° to its shortest bond (to Sr)", "isotope": "35Cl", "quadrupole_coupling_size_MHz": 3.25, "highest_NQR_line_MHz": 1.66}}}, "structure": {"cell": {"a": 5.772, "b": 4.6, "c": 7.536, "beta": 106.85}, "sites": [["Sr", "2e", 0.1682, 0.25, 0.2659], ["Br", "2e", 0.7306, 0.25, 0.4333], ["Cl", "2e", 0.7463, 0.25, 0.9384]], "relaxed_in": "r²SCAN+rVV10", "starting_structure": "a calculated one from the Alexandria database"}, "ground_state": {"method": "r²SCAN+rVV10", "program": "dft", "energy_above_hull_meV_per_atom": 62, "magnetic_order": "none"}, "notes_on_the_results": {"notes": ["By Löwdin's projections, Cl's p orbital along the axis of Vzz holds 1.85 electrons, and the two across it 1.82 each on average. These counts move charge from anions to cations, so they compare only between sites with like neighbours, and to about 0.03 electron. In our tests an imbalance of under 0.2 electron followed the gradient poorly.", "The remaining notes are on the crystal's structure and ground state.", "The crystal lies 62 meV per atom above another structure of this formula, one from our own calculations in space group Pnma."]}, "run_times": {"this_property": ["r²SCAN+rVV10 single point with electric field gradients (6 atoms, 210 k-points): 13 s on 4 vCPUs (Intel Xeon).", "r²SCAN+rVV10 single point (6 atoms, 210 k-points): 18 s on 4 vCPUs (Intel Xeon).", "Together these used 2.1 vCPU-minutes."]}}